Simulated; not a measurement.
{"property": "how strain changes a hop's barrier", "host": "monoclinic HfO2", "formula": "HfO2", "defect": "an interstitial In", "symbol": "In_i", "method": "Plane-wave PAW DFT, in a supercell of 144 sites with one k-point away from Γ, Gaussian smearing of 0.01 eV and no symmetry, at 0 K and without vibrations, dispersion or spin–orbit coupling. The starts are the lowest form and the highest saddle of the lowest path for long-range travel that a search with elastic bands had found in r²SCAN, without strain and with an older build. r²SCAN relaxed the atoms to 0.005 eV/Å without strain, and to 0.01 at each strain of the series. The saddle, to twice those forces, came from a minimum-mode search that tested its curvature and order once but not its ends, and was mostly followed by relaxations across that mode and our own Newton steps along it. HSE06 and PBEsol each moved the atoms again, without strain. Each method has its own lattice and elastic constants, and its cutoff's middle is 570 eV in r²SCAN, 510 eV in HSE06 and 510 eV in PBEsol. Each relaxed cell was searched for lower electronic states. A strained one starts from the unstrained structure and magnetic order, so another form may come lower under strain. Dipoles come from the stress less the perfect supercell's, averaged over the defect's own symmetry. Charged formation energies have Kumagai and Oba's correction, with r²SCAN's static permittivity and its slope in the strain. Their dipoles take the band edge's own slope, in place of the program's estimated offset. A barrier is a plain difference of energies.", "known_error": "This kind missed its check against measurements. The main methods missed five measured migration volumes, all small, by 93% of their mean size on average. Only one was in a host with a gap, germanium, where r²SCAN has the right sign but over twice the size. No saddle's anisotropy was checked. A migration volume can depend on the supercell's size, mostly in oxides and Ge. In r²SCAN a larger supercell changed 13 of 77 migration volumes by over 10% and 0.5 Å³, with a median of 19% among those. Ten of them were among the 32 in oxides, and two among the five in Ge.", "definitions": "Strain and stress are positive in tension. The conventional cell's a lies along x and its b in the plane of x and y, and tensors are listed as xx, yy, zz, yz, xz and xy. The elastic dipole is minus the formation energy's slope in the strain, with the atoms' chemical potentials fixed. The relaxation volume is that energy's slope in the pressure, where 1 Å³ is 6.24 meV/GPa. It's the crystal's change of volume at a fixed number of sites. An atom's listed neighbours are only its nearest, and may leave out bonds that are over about a tenth longer. A charged defect's values depend on where its electrons go, and have the Fermi level tied to the valence band's top unless they name the conduction band. Where a strain splits either edge, dipoles and slopes take its mean. The barrier is the saddle's energy over the lowest form's, which needn't lie beside it, and leaves out the defect's formation. The migration dipole is the saddle's less the mean over the lowest form's orientations, and a positive migration volume means that pressure raises the barrier. Under biaxial strain the crystal is a film on the named plane with a free face, and under uniaxial stress a bar along the named direction with free sides, both by linear elasticity.", "notes": ["Another saddle on the path lay within 0.15 eV of this one, and could become the highest under strain.", "Another path's top lay within 0.15 eV of this saddle, and could come lower under strain.", "This charge needn't be the stable one at a given Fermi level.", "The series changes the barrier by more than the margin at which the search met another form. No such rival was strained, so at the larger strains this needn't be the barrier to travel.", "Without strain, one such path runs only within one plane, or any equivalent one, and the search found none as low that spreads further."], "host_crystal": {"space_group": "P2_1/c", "a_b_c_Å": {"r²SCAN": [5.113, 5.182, 5.295], "HSE06": [5.127, 5.174, 5.302], "PBEsol": [5.096, 5.177, 5.271]}, "β_in_r²SCAN_degrees": 99.5, "volume_per_atom_Å3": {"r²SCAN": 11.53, "HSE06": 11.56, "PBEsol": 11.43}, "bulk_modulus_GPa": {"r²SCAN": 195, "HSE06": 209, "PBEsol": 185}, "elastic_constants_in_r²SCAN_GPa": {"C11": 346, "C12": 180, "C13": 97, "C15": 48, "C22": 431, "C23": 173, "C25": -9, "C33": 280, "C35": 8, "C44": 96, "C46": -11, "C55": 100, "C66": 142}, "band_gap_eV": {"r²SCAN": 4.59, "HSE06": 5.72, "PBEsol": 3.97}, "gap_under_pressure_meV_per_GPa": {"r²SCAN": 5.4, "HSE06": 0.4, "PBEsol": 9.3}}, "lowest_form": {"charge": 1, "net_spin_μB": 0, "structure_in_r²SCAN": {"point_group_within_0.1_Å": "1", "in_words": "One In lies between the sites, with 2 O at 2.04 to 2.12 Å, 1 O at 2.31 Å, 1 Hf at 2.59 Å and 3 Hf at 2.76 to 2.93 Å. The host's other largest moves are O by 0.46 Å, O by 0.36 Å and Hf by 0.34 Å.", "nearest_atoms_Å": ["In 0.00 0.00 0.00", "O -1.17 -1.63 0.36", "O -0.84 1.26 1.48", "O 1.83 -1.19 -0.75", "Hf 1.22 0.47 -2.24", "O 0.05 2.16 -1.61", "Hf 0.70 2.63 0.43", "Hf -2.54 0.00 1.13", "Hf 0.71 -2.79 0.54"]}, "Bader_charges_and_volumes_in_r²SCAN": "In +0.90 e and 13.9 Å³; the perfect host's Hf +2.73 e and 9.8 Å³; the perfect host's O -1.36 e and 12.4 Å³", "elastic_dipole_eV": {"r²SCAN": [18.8, 26.0, 17.8, -2.8, -6.7, 2.1], "HSE06": [19.5, 26.5, 18.6, -3.0, -7.1, 1.9], "PBEsol": [17.2, 24.2, 16.8, -2.3, -6.4, 1.9]}, "relaxation_volume_Å3": {"r²SCAN": 16.7, "HSE06": 16.3, "PBEsol": 16.7}, "relaxation_volume_with_the_Fermi_level_at_the_conduction_band_Å3": {"r²SCAN": 17.6, "HSE06": 16.4, "PBEsol": 18.2}}, "saddle": {"charge": 1, "net_spin_μB": 0, "structure_in_r²SCAN": {"point_group_within_0.1_Å": "1", "in_words": "One In lies between the sites, with 3 O at 2.05 to 2.18 Å, 1 O at 2.40 Å and 5 Hf at 2.69 to 2.85 Å. One O has 1 In at 2.06 Å, 1 Hf at 2.12 Å and 1 Hf at 2.27 Å, and lies 0.59 Å from a site of O, which in the perfect crystal has 3 neighbours at a mean 2.08 Å. One Hf lies between the sites, with 3 O at 1.95 to 2.02 Å and 2 O at 2.17 to 2.28 Å. A site of Hf, which in the perfect crystal has 7 neighbours at a mean 2.15 Å, is empty, with 7 O at 2.20 to 2.41 Å from its middle. The host's other largest moves are O by 0.53 Å and Hf by 0.33 Å.", "nearest_atoms_Å": ["O -0.70 -0.90 -0.80", "In 0.44 0.52 -1.77", "Hf -0.21 0.32 1.70", "O -0.79 -1.54 1.69", "O -1.31 1.28 0.40", "O 1.20 1.61 2.32", "O -0.88 2.08 -1.97", "Hf -2.30 0.41 -1.24", "O -1.41 1.66 2.90", "O 1.60 1.77 -0.41", "O 1.50 -0.93 2.54", "Hf 0.94 -2.12 -1.77", "O 2.17 -1.13 -0.25", "O 2.08 1.72 -3.04", "Hf 3.20 0.46 -1.34", "Hf 1.41 0.04 -4.36", "Hf 1.01 3.31 -1.76"]}, "Bader_charges_and_volumes_in_r²SCAN": "In +0.90 e and 14.0 Å³; O -1.29 e and 12.4 Å³; Hf +2.68 e and 10.8 Å³", "elastic_dipole_eV": {"r²SCAN": [31.3, 34.0, 23.0, -1.7, -1.6, 4.0], "HSE06": [31.9, 34.3, 24.3, -1.1, -1.8, 4.5], "PBEsol": [27.4, 33.2, 17.9, -3.2, -2.4, 2.0]}, "relaxation_volume_Å3": {"r²SCAN": 22.6, "HSE06": 22.2, "PBEsol": 20.4}, "relaxation_volume_with_the_Fermi_level_at_the_conduction_band_Å3": {"r²SCAN": 23.5, "HSE06": 22.3, "PBEsol": 21.9}}, "hop": {"largest_moves_between_its_ends": "Hf by (-0.7, 0.3, 1.1) Å", "barrier_eV": {"r²SCAN": 2.17, "HSE06": 2.08, "PBEsol": 2.11}, "migration_dipole_eV": {"r²SCAN": [12.4, 8.0, 5.2, -1.7, 5.1, 4.0], "HSE06": [12.4, 7.8, 5.7, -1.1, 5.2, 4.5], "PBEsol": [10.2, 9.0, 1.1, -3.2, 3.9, 2.0]}, "migration_volume_Å3": {"r²SCAN": 5.9, "HSE06": 5.9, "PBEsol": 3.8}, "slopes_of_the_barrier": {"meV_per_%_of_biaxial_strain": {"(0 0 1)": {"r²SCAN": -139, "HSE06": -132, "PBEsol": -170}}, "meV_per_%_of_strain_under_uniaxial_stress": {"[1 0 0]": {"r²SCAN": -62, "HSE06": -62, "PBEsol": -45}}}, "classical_rates_with_an_assumed_prefactor_of_1e13_per_s": {"at_400_°C": {"log10_of_hops_per_s": {"r²SCAN": -3.2, "HSE06": -2.6, "PBEsol": -2.8}, "factor_at_1_GPa_of_pressure": {"r²SCAN": 0.53, "HSE06": 0.53, "PBEsol": 0.67}, "range_of_the_methods_in_decades": 0.6}, "at_1000_°C": {"log10_of_hops_per_s": {"r²SCAN": 4.4, "HSE06": 4.8, "PBEsol": 4.7}, "factor_at_1_GPa_of_pressure": {"r²SCAN": 0.71, "HSE06": 0.71, "PBEsol": 0.81}, "range_of_the_methods_in_decades": 0.3}}}, "agreement_of_the_methods": "Each of the defect's volumes and slopes has 3 methods. Of the 7 that aren't close to zero, they agree on every sign, and their range is a median 10% of the largest size.", "series_in_r²SCAN": {"hydrostatic_pressure": {"volume_change_%": [-1.5, 0.0, 1.5], "pressure_GPa": [2.81, 0.0, -3.03], "lowest_form": {"mean_distance_from_In_to_its_2_nearest_O_Å": [2.077, 2.08, 2.083]}, "saddle": {"mean_distance_from_In_to_its_3_nearest_O_Å": [2.094, 2.096, 2.1]}, "barrier_eV": [2.251, 2.165, 2.053]}, "biaxial_strain_on_(0 0 1)": {"strain_%": [-2.0, -1.0, 0.0, 1.0, 2.0], "stress_GPa": [-8.93, -4.41, 0.0, 4.25, 8.31], "volume_change_per_unit_strain": 1.05, "lowest_form": {"mean_distance_from_In_to_its_2_nearest_O_Å": [2.095, 2.086, 2.08, 2.077, 2.077]}, "saddle": {"mean_distance_from_In_to_its_3_nearest_O_Å": [2.084, 2.09, 2.096, 2.101, 2.107]}, "barrier_eV": [2.461, 2.307, 2.165, 2.011, 1.809]}, "uniaxial_stress_along_[1 0 0]": {"strain_%": [-1.0, 0.0, 1.0], "stress_GPa": [-2.36, 0.0, 2.48], "volume_change_per_unit_strain": 0.52, "lowest_form": {"mean_distance_from_In_to_its_2_nearest_O_Å": [2.083, 2.08, 2.077]}, "saddle": {"mean_distance_from_In_to_its_3_nearest_O_Å": [2.098, 2.096, 2.096]}, "barrier_eV": [2.228, 2.165, 2.104]}}, "run_times": ["r²SCAN relaxation and search for lower states of the perfect supercell, in the DFT code (144 atoms): 178 s on 16 vCPUs (AMD EPYC).", "r²SCAN relaxation and search for lower states, in the DFT code (145 atoms): 162 s on 16 vCPUs (AMD EPYC).", "r²SCAN relaxations and searches for lower states under strain of the perfect supercell, in the DFT code, 3 runs (144 atoms): 237 to 475 s each on 16 vCPUs (AMD EPYC).", "r²SCAN relaxations and searches for lower states under strain, in the DFT code (145 atoms): 1,910 s on 16 vCPUs (Intel Xeon).", "r²SCAN saddle search and search for lower states, in the DFT code (145 atoms): 614 s on 16 vCPUs (AMD EPYC).", "r²SCAN saddle searches and searches for lower states under strain, in the DFT code (145 atoms): 2,574 s on 16 vCPUs (AMD EPYC).", "HSE06 relaxation and search for lower states of the perfect supercell, in the DFT code (144 atoms): 42 s on one H200.", "HSE06 relaxation and search for lower states, in the DFT code (145 atoms): 41 s on one H200.", "HSE06 saddle search and search for lower states, in the DFT code (145 atoms): 48 s on one H200.", "PBEsol relaxation and search for lower states of the perfect supercell, in the DFT code (144 atoms): 105 s on 8 vCPUs (AMD EPYC).", "PBEsol relaxation and search for lower states, in the DFT code (145 atoms): 217 s on 8 vCPUs (AMD EPYC).", "PBEsol saddle search and search for lower states, in the DFT code (145 atoms): 790 s on 8 vCPUs (AMD EPYC)."]}